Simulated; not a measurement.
{"film": "amorphous La₂Si₂O₇", "guest": "Tl", "method": "Plane-wave PAW DFT in our DFT code, at Γ, in fixed periodic cells with one added atom of the guest. Many starts were proposed by a learned potential, and r²SCAN found every structure here, with a cutoff of 330 eV, coarse grids and a held total spin. Energies are single points at those structures, with a free spin and the program's search for lower electronic states, in r²SCAN, r²SCAN+rVV10 and PBEsol at 570 eV, and in HSE06 and DD-PBE0 at 510 eV. (The cutoffs are smooth, and the program's warnings quote their upper ends, 10% higher.) Another method may prefer another site, spin or path than r²SCAN's. DD-PBE0 is PBE0 with 1/ε∞ of exact exchange, here 0.31. A full shell with a wide gap was tested for a magnetic state only in r²SCAN. There is no spin–orbit coupling, and no thermal or zero-point term. A cell's highest filled and lowest empty Kohn–Sham levels are given where they lie at the guest, shifted for its images, which can put them outside the gap.", "cells": "The film is modelled by 6 periodic cells, with no surface, which were chosen from 8 for a low energy, a wide gap and few dangling bonds. First the learned potential PET-MAD-S 1.6 quenched them from the melt at a median rate of about 70 K/ps, with springs to keep hot anions from pairing. r²SCAN, in an earlier build of our DFT code, then aged each by keeping whichever of over 100 local disturbances lowered it, and r²SCAN+rVV10 relaxed it to zero stress. This record uses 2 of them.", "check_against_measurements": "We found no measured energy of solution or charge level to check these against. Ten ions' bonds in silica, two silicate glasses and As₂Se₃ were a mean of 3.7% from those in X-ray absorption, and mostly too long, which missed our mark of 3%. The measured ions have compensating charges nearby, which these lack, and six are in a glass of another composition.", "known_errors": "Cells scatter by a median 0.14 eV, and in 10 trials another seed's first search moved the stablest energy by a mean of 0.15 eV (each about 6% of a typical one), and at worst by 0.65 eV. In cells four times as large, 9 energies at charge +1 moved by a mean of 0.02 eV (about 1%), 16 at +2 by 0.10 eV (2%), and 10 at higher charges by 0.25 eV (5%), and at worst by 0.53 eV. About a tenth of charged sites have a potential that is centred away from the guest, and can be further off. VASP's r²SCAN, at the same structures, differed from 21 energies of solution by a mean of 0.04 eV (1.5%). A search twice as hard found a site over 0.1 eV lower for 16 of 81 charges, and ended that much higher for 3. Real films have rarer and deeper sites, and other defects, than a few small cells do, and their density may differ.", "film_alone": {"atoms_in_a_cell": {"La": 20, "O": 70, "Si": 20}, "density_g_per_cm3": 4.71, "r²SCAN_permittivity_at_Γ_as_a_median_of_three_cells": {"static": 13.55, "optical": 3.24}, "gap_at_Γ_eV": {"r²SCAN": 4.78, "r²SCAN+rVV10": 4.72, "PBEsol": 4.19, "HSE06": 6.01, "DD-PBE0": 7.32}}, "definitions": "An energy of solution is that of moving one atom from its own crystal (hcp Tl, relaxed in each semilocal method on a dense mesh), or from the vacuum, to the lowest site found in a cell. Any electrons go to or from the middle of that method's gap. A real contact sets another Fermi level, and each eV higher adds the charge × 1 eV, so a negative energy needn't mean that the metal dissolves. A charge is the whole cell's, and needn't be the guest's oxidation state. Its images are corrected by Kumagai and Oba's scheme. Charges from 0 to +3 were tried. A learned potential relaxed over 100 starts in a cell, in its voids and its bonds, and at each charge r²SCAN relaxed the lowest few and some others. In cell 1 r²SCAN also started from low sites found there for In, K and Ru. In cell 2 r²SCAN also started from low sites found there for Fe, K and La. The guest replaces no atom, so a slow reaction with the film could end lower. A charge has values only if r²SCAN leaves no loose electron, hole or spin in the film in at least half of the cells, though the film's own bonds may take up or give a pair of electrons. A level under 0 or over the gap lies in a band. Two of the film's atoms count as bonded up to 0.33 Å over their covalent radii's sum, unless both are Si, Ge, B or P and they share two or more N, O or C neighbours. A bond is listed as broken or made only if their distance also changes by over 0.5 Å, and a metal's contacts with metals, Si or Ge aren't listed.", "stablest_charge_at_mid-gap": {"r²SCAN": "+1", "r²SCAN+rVV10": "+1", "PBEsol": "+1", "HSE06": "+1", "DD-PBE0": "+1"}, "its_mean_energy_of_solution_eV": {"from_its_crystal": {"r²SCAN": 0.3, "r²SCAN+rVV10": 0.02, "PBEsol": 0.39}, "from_the_free_atom": {"r²SCAN": -1.79, "r²SCAN+rVV10": -2.33, "PBEsol": -1.99, "HSE06": -1.37, "DD-PBE0": -1.49}}, "references'_moments_μB": {"the_free_atom": 1.0}, "mean_charge_levels_over_the_valence_edge_eV": {"r²SCAN": {"+3/+1": 0.98, "+1/0": 3.92}, "r²SCAN+rVV10": {"+3/+1": 0.97, "+1/0": 3.89}, "PBEsol": {"+3/+1": 0.8, "+1/0": 3.62}, "HSE06": {"+3/+1": 1.81, "+1/0": 4.72}, "DD-PBE0": {"+3/+1": 2.56, "+1/0": 5.47}}, "methods_agree_on": {"the_stablest_charge": true, "the_sign_from_its_crystal": true, "the_sign_from_the_free_atom": true}, "by_charge": {"0": {"mean_from_its_crystal_eV": {"r²SCAN": 1.82, "r²SCAN+rVV10": 1.55, "PBEsol": 1.92}, "mean_from_the_free_atom_eV": {"r²SCAN": -0.26, "r²SCAN+rVV10": -0.8, "PBEsol": -0.47, "HSE06": 0.35, "DD-PBE0": 0.32}, "r²SCAN_lowest_sites": {"cell 1": {"from_its_crystal_eV": 1.67, "film's_bonds_changed": {"broken": {"La–O": 11}, "made": {"La–O": 11}}, "neighbours_Å": "O 2.50, O 2.53, O 2.62, La 3.26, La 3.29", "guest's_Bader_charge_e": 0.28, "cell's_moment_μB": 1.0, "guest's_Hirshfeld_moment_μB": 0.37, "highest_filled_level": {"over_the_film's_valence_edge_eV": 3.8, "share_on_the_guest": 0.39}, "atoms_within_3.6_Å_of_the_guest_xyz": "O 1.27 -1.78 1.21; O -1.19 -0.36 2.20; O -0.30 2.41 0.97; O 1.11 -0.80 -2.82; O -0.29 1.50 -2.74; O -0.85 -3.12 0.11; La 1.81 2.70 -0.27; La -0.90 -2.10 -2.36; O -3.19 0.47 0.68; Si 0.31 -3.11 1.23; Si -2.77 -0.48 2.00; O -2.75 1.23 -1.74; Si 1.11 0.77 -3.21; O -3.03 -1.46 -1.27"}, "cell 2": {"from_its_crystal_eV": 1.97, "film's_bonds_changed": {"broken": {"La–O": 3}, "made": {"La–O": 3}}, "neighbours_Å": "La 3.38", "guest's_Bader_charge_e": 0.24, "cell's_moment_μB": 1.0, "guest's_Hirshfeld_moment_μB": 0.4, "highest_filled_level": {"over_the_film's_valence_edge_eV": 3.33, "share_on_the_guest": 0.42}}}}, "+1": {"mean_from_its_crystal_eV": {"r²SCAN": 0.3, "r²SCAN+rVV10": 0.02, "PBEsol": 0.39}, "mean_from_the_free_atom_eV": {"r²SCAN": -1.79, "r²SCAN+rVV10": -2.33, "PBEsol": -1.99, "HSE06": -1.37, "DD-PBE0": -1.49}, "r²SCAN_lowest_sites": {"cell 1": {"from_its_crystal_eV": 0.13, "charge_correction_in_that_eV": 0.15, "film's_bonds_changed": {"broken": {"La–O": 10}, "made": {"La–O": 12}}, "neighbours_Å": "O 2.39, O 2.48, O 2.53, La 3.32", "guest's_Bader_charge_e": 0.73, "cell's_moment_μB": 0, "highest_filled_level": {"over_the_film's_valence_edge_eV": 0.04, "share_on_the_guest": 0.32}, "lowest_empty_level": {"over_the_film's_valence_edge_eV": 4.35, "share_on_the_guest": 0.29}, "atoms_within_3.6_Å_of_the_guest_xyz": "O -0.96 -0.30 2.17; O 0.05 2.32 0.88; O 1.54 -1.66 1.14; O -0.59 -2.94 0.04; O -2.92 0.53 0.62; O -0.02 1.53 -2.77; Si -2.55 -0.42 1.97; O 1.37 -0.76 -2.85; Si 0.56 -2.99 1.18; O -2.66 -1.38 -1.29; La -0.60 -2.09 -2.51; O -2.49 1.27 -1.81; Si -3.27 0.08 -0.93; La 2.11 2.88 -0.40"}, "cell 2": {"from_its_crystal_eV": 0.46, "charge_correction_in_that_eV": 0.09, "film's_bonds_changed": {"broken": {"La–O": 2, "Si–O": 1}, "made": {"La–O": 3, "Si–O": 1}}, "neighbours_Å": "O 2.53, La 3.44, La 3.51", "guest's_Bader_charge_e": 0.75, "cell's_moment_μB": 0, "atoms_within_3.6_Å_of_the_guest_xyz": "O 0.23 -0.87 -2.36; O 2.31 -1.47 0.36; O -2.45 0.46 -1.20; O -0.53 2.10 -1.89; O -2.26 -1.76 0.28; O -0.19 1.07 2.77; O 1.87 1.98 1.59; O 2.91 0.77 -0.96; Si -2.11 1.99 -1.68; O -0.22 -1.44 3.02; Si 0.47 2.46 2.23; O -0.50 3.18 1.07; Si -3.19 -0.94 -0.75; La 2.08 -0.39 2.71; Si 3.36 -0.73 -0.58; La -2.39 -0.30 2.55; La 1.58 1.23 -2.98"}}}, "+2": {"mean_from_its_crystal_eV": {"r²SCAN+rVV10": 1.9, "PBEsol": 2.11}, "mean_from_the_free_atom_eV": {"r²SCAN+rVV10": -0.46, "PBEsol": -0.27, "HSE06": 0.34, "DD-PBE0": 0.14}, "r²SCAN_lowest_sites": {"cell 1": {"charge_correction_in_that_eV": 0.44, "film's_bonds_changed": "none", "neighbours_Å": "O 2.28, O 2.45, O 2.46, O 2.48", "guest's_Bader_charge_e": 1.09, "cell's_moment_μB": 1.0, "guest's_Hirshfeld_moment_μB": 0.33, "highest_filled_level": {"over_the_film's_valence_edge_eV": 0.67, "share_on_the_guest": 0.35}, "lowest_empty_level": {"over_the_film's_valence_edge_eV": 1.47, "share_on_the_guest": 0.34}, "atoms_within_3.6_Å_of_the_guest_xyz": "O 1.58 0.37 1.61; O -1.65 -1.67 -0.70; O 1.78 -0.96 -1.40; O 0.03 0.76 -2.36; O -2.47 1.12 -0.31; O 0.31 -2.74 0.72; O -1.44 -0.19 2.54; Si 1.21 -0.28 -2.74; Si -1.21 -2.99 0.13; La 0.08 2.12 2.65; La 3.44 0.42 0.17; La -2.29 -0.01 -2.70; Si -2.29 2.70 -0.03; La -3.29 -0.57 1.21; O 2.43 2.31 -1.22"}, "cell 2": {"from_its_crystal_eV": 2.14, "charge_correction_in_that_eV": 0.23, "film's_bonds_changed": {"broken": {"La–O": 7, "Si–O": 1}, "made": {"La–O": 5, "Si–O": 1}}, "guest's_Bader_charge_e": 1.1, "cell's_moment_μB": 1.0, "guest's_Hirshfeld_moment_μB": 0.36, "highest_filled_level": {"over_the_film's_valence_edge_eV": 0.8, "share_on_the_guest": 0.36}, "lowest_empty_level": {"over_the_film's_valence_edge_eV": 1.68, "share_on_the_guest": 0.37}}}}, "+3": {"mean_from_its_crystal_eV": {"r²SCAN+rVV10": 2.81, "PBEsol": 2.98}, "mean_from_the_free_atom_eV": {"r²SCAN+rVV10": 0.46, "PBEsol": 0.59, "HSE06": 1.03, "DD-PBE0": 0.71}, "r²SCAN_lowest_sites": {"cell 1": {"charge_correction_in_that_eV": 1.01, "film's_bonds_changed": "none", "guest's_Bader_charge_e": 1.6, "cell's_moment_μB": 0, "lowest_empty_level": {"over_the_film's_valence_edge_eV": 2.03, "share_on_the_guest": 0.35}}, "cell 2": {"from_its_crystal_eV": 2.87, "charge_correction_in_that_eV": 0.68, "film's_bonds_changed": {"broken": {"La–O": 8, "Si–O": 1}, "made": {"La–O": 6, "Si–O": 1}}, "neighbours_Å": "O 2.03, O 2.07, O 2.10, O 2.34", "guest's_Bader_charge_e": 1.58, "cell's_moment_μB": 0, "lowest_empty_level": {"over_the_film's_valence_edge_eV": 2.42, "share_on_the_guest": 0.35}, "atoms_within_3.6_Å_of_the_guest_xyz": "O -0.21 0.47 -1.97; O -0.29 -1.89 0.78; O 0.53 0.80 1.87; O -2.18 0.49 0.71; O -0.67 2.65 -0.55; O 2.63 1.31 0.49; Si 2.01 1.45 1.98; La 1.66 2.28 -1.57; Si 0.56 -2.55 2.02; La -2.67 1.50 -1.47; O 0.24 -2.94 -1.86; Si -3.18 -0.72 1.28; O 2.85 -0.12 -2.12"}}}}, "doubts": ["Some of these results are doubtful; see the notes after them."], "notes_on_the_results": {"doubts": ["At charge 0 in cell 2, a site that was lower only by the film's own settling was passed over.", "At charge +1 in cell 2, the film ends 0.30 eV lower in r²SCAN once the guest is taken out again, and that gain isn't counted."]}, "run_times": ["the guest's starting places, by geometry alone, 2 runs: 10 s each on 4 vCPUs (AMD EPYC 9755).", "relaxations with a learned potential, and not DFT, 16 runs (111 atoms): 7 to 34 s each on one shared H100.", "relaxations at each charge, in r²SCAN at the searches' cutoff, in our DFT code, 2 runs (111 atoms): 87 to 99 s each on one H100.", "relaxations at each charge, in r²SCAN at the searches' cutoff, in our DFT code, 10 runs (111 atoms): 277 to 863 s each on 4 vCPUs (AMD EPYC 9755).", "relaxations of the film with the guest taken out, in r²SCAN at the searches' cutoff, in our DFT code, 9 runs (110 atoms): 79 to 1,098 s each on 4 vCPUs (AMD EPYC 9755).", "single points in r²SCAN, with the search for lower states, in our DFT code, 9 runs (110 atoms): 78 to 388 s each on 8 vCPUs (AMD EPYC 9755).", "single points in r²SCAN, then r²SCAN+rVV10, then PBEsol, with the search for lower states, in our DFT code, 10 runs (110 to 111 atoms): 94 to 613 s each on 8 vCPUs (AMD EPYC, AMD EPYC 9755, Intel Xeon).", "single points in HSE06, then DD-PBE0, with the search for lower states, in our DFT code, 2 runs (110 atoms): 14 to 22 s each on one H200.", "single points in HSE06, then DD-PBE0, with the search for lower states, in our DFT code, 8 runs (111 atoms): 16 to 38 s each on one H100.", "the free atom in r²SCAN, in our DFT code (1 atoms): 1,729 s on 8 vCPUs (Intel Xeon).", "the free atom in r²SCAN+rVV10, in our DFT code (1 atoms): 663 s on 8 vCPUs (AMD EPYC).", "the free atom in PBEsol, in our DFT code (1 atoms): 1,357 s on 8 vCPUs (Intel Xeon).", "the free atom in HSE06, in our DFT code (1 atoms): 475 s on 8 vCPUs (Intel Xeon).", "the free atom in DD-PBE0, in our DFT code (1 atoms): 345 s on 8 vCPUs (AMD EPYC 9755).", "the guest's own crystal, relaxed in r²SCAN, in our DFT code (2 atoms): 27 s on 8 vCPUs (AMD EPYC).", "the guest's own crystal, relaxed in r²SCAN+rVV10, in our DFT code (2 atoms): 35 s on 8 vCPUs (Intel Xeon).", "the guest's own crystal, relaxed in PBEsol, in our DFT code (2 atoms): 21 s on 8 vCPUs (Intel Xeon)."]}